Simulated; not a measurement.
{"formula": "Ba2ICl3", "space_group": "P-4m2", "property": "refractive index and optical absorption", "method": {"name": "r²SCAN+rVV10 by independent particles, moved to HSE06's gap, without excitons, local fields, phonons or spin–orbit coupling", "program": "dft", "known_error": "In our tests on 54 crystals with direct gaps over 1.2 eV, it missed the refractive index measured below the gap by 3% on average, while Abbe numbers were about a quarter too high, and absorption near the edge was often only half the measured."}, "notes": ["If p, d or f levels of I form a band edge, spin–orbit coupling mixes them, which can brighten a weak or forbidden transition, though not one that parity forbids, and can shrink the spread between polarisations.", "The onsets rest on HSE06's gap, which is too narrow in such halides, and leave out excitons, which lower a real edge and so take back part of that error. In our tests on five, that gap lay from 1.5 eV under the measured edge of absorption to 0.3 above it.", "The remaining notes are on the crystal's structure and ground state.", "The gap of a halide in r²SCAN+rVV10 is typically 25 to 35% too narrow, by our tests.", "With spin–orbit coupling a gap in r²SCAN+rVV10 is usually too narrow, so it needn't be nearer the real one than the gap without."], "caution": "Some of these results are doubtful; see the notes after them.", "values": {"refractive_index_at_long_wavelengths": 1.77, "electronic_permittivity": 3.12, "refractive_index_at_589_nm": 1.8, "birefringence_at_long_wavelengths": 0.007, "birefringence_at_589_nm": 0.007, "abbe_number": 36, "onset_of_direct_absorption_at_1_per_μm_eV": 5.72, "onset_above_band_gap_eV": 0.23, "onset_of_direct_absorption_at_10_per_μm_eV": 6.15, "direct_absorption_at_589_nm_per_μm": 0, "efficiency_of_an_ideal_solar_cell_0.5_μm_thick_by_direct_absorption_percent": 0.0}, "structure": {"cell": {"a": 5.344, "c": 7.579}, "sites": [["Ba", "2g", 0, 0.5, 0.2703], ["I", "1a", 0, 0, 0], ["Cl", "1b", 0.5, 0.5, 0], ["Cl", "1c", 0.5, 0.5, 0.5], ["Cl", "1d", 0, 0, 0.5]], "relaxed_in": "r²SCAN+rVV10", "starting_structure": "a calculated one from the Open Quantum Materials Database"}, "ground_state": {"method": "r²SCAN+rVV10", "program": "dft", "energy_above_hull_meV_per_atom": 106, "magnetic_order": "none"}, "notes_on_the_results": {"notes": ["Every transition is moved up by 0.78 eV, which makes the least direct gap 5.50 eV, as in HSE06. That is also its band gap.", "The transition across r²SCAN+rVV10's least direct gap, at M, is weak: its Kane energy 2|p|²/m is 0.16 eV, as a mean over polarisations (0.00 across c and 0.47 along c). Several states lie at each end, and the Kane energy is summed over those at one end. The first transition at that point whose mean Kane energy is 1 eV or more lies 1.14 eV higher.", "Some polarisation reaches 1 per μm at 5.58 eV, and at 5.79 eV all of them do, a spread of 0.21 eV. By axis, it is first reached at 5.79 eV across c and 5.58 eV along c.", "Up to 13 eV, the mean ε₂, smoothed by 0.1 eV, has a peak of 6.1 at 8.6 eV.", "Spin–orbit coupling, which is left out, narrows the least direct gap by 0.21 eV, and may move the onsets by as much."]}, "run_times": {"this_property": ["HSE06 single point (6 atoms, 32 k-points): 9 s on 16 vCPUs (Intel Xeon).", "r²SCAN+rVV10 single point with independent-particle optics (6 atoms, 72 k-points, 77 bands, k·p interpolation between the k-points): 47 s on 4 vCPUs (Intel Xeon).", "r²SCAN+rVV10 single point with independent-particle optics (6 atoms, 72 k-points, 1 k-point for the optics, 31 empty bands): 25 s on 4 vCPUs (Intel Xeon).", "Together these used 7.2 vCPU-minutes."]}}